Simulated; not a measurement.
{"formula": "SrMnSbO6", "space_group": "P312", "property": "lattice thermal conductivity", "of": {"temperature_K": 600}, "method": {"name": "the phonons' Boltzmann equation with three-phonon, four-phonon and isotope scattering but none by electrons or spins, and wave-like tunnelling between branches, on forces from r²SCAN+U", "program": "The DFT code, phono3py 4.13 and FourPhonon 1.3, with our own scripts for the force constants", "known_error": "In our test on six metals, against the lattice's part in published calculations that have the electrons' scattering, three came within 15% and three were about 2 to 4 times too high, and four carbides and nitrides that we checked for their high values were 4 to 9 times too high."}, "notes": ["The crystal is taken as perfectly ordered, and any mixing of its elements on one kind of site, as in a solid solution, would usually lower the conductivity, and greatly if their masses differ widely.", "The conductivity is a mean over directions, for the perfect lattice as it is at 0 K, whether or not that survives to this temperature.", "The force constants were fitted to the forces in 158 randomly displaced supercells, without the long-range forces of Born charges, which need a gap.", "The forces are those of the ferromagnetic state that was calculated, at 0 K. Heat that the spins carry is left out, and so is their scattering of phonons. That scattering would lower the lattice's part, above all where the spins are disordered.", "The strongest bonds set the cubic forces' share, which says little of a loosely held atom.", "The carriers' medians are weighted by the heat that each mode carries, and that of the free path needn't be the product of the other two. These medians follow whichever modes still carry the heat, so more scattering can raise them.", "Branches are counted from the lowest at each wavevector.", "The phonons' mesh has 1,089 wavevectors, and a listed mode's share of the heat is that of all its equivalent wavevectors together. The modes nearest Γ also stand for the longer waves that the mesh misses, so their shares, and those of the lowest frequencies, depend on the mesh.", "Tunnelling between branches is in the conductivity, and is left out of the shares of the heat and of the medians.", "The heat capacity and the diffusivity too are the vibrations' alone.", "The supercells' electrons are smeared by 0.2 eV, which weakens any anomaly that comes from the Fermi surface.", "Wavevectors q are in the reciprocal axes of the conventional cell.", "The values leave out spin–orbit coupling.", "The remaining notes are on the crystal's structure and ground state.", "r²SCAN+U can choose the wrong magnetic order, or give one to a crystal that really has none."], "caution": "Some of these results are doubtful; see the notes after them.", "values": {"conductivity_W_per_m_K": 1.6, "conductivity_by_axis_W_per_m_K": {"a": 1.7, "b": 1.7, "c": 1.3}, "isotopically_pure_conductivity_W_per_m_K": 1.6, "conductivity_in_100_nm_grains_W_per_m_K": 1.4, "conductivity_by_axis_within_one_100_nm_grain_W_per_m_K": {"a": 1.6, "b": 1.6, "c": 1.1}, "frequency_below_which_heat_is_carried_in_100_nm_grains_cm-1": {"50%": 65, "90%": 165}, "percent_of_heat_by_the_lowest_three_branches_in_100_nm_grains": 80, "lattice_thermal_diffusivity_mm2_per_s": 0.56, "isochoric_heat_capacity_MJ_per_m3_K": 2.81, "heat_carriers": {"median_free_path_nm": 6.6, "median_speed_km_per_s": 2.5, "median_lifetime_ps": 2.5, "percent_of_heat_capacity_that_carries_half_the_heat": 1.1}, "frequency_below_which_heat_is_carried_cm-1": {"50%": 62, "90%": 158}, "percent_of_heat_by_frequency_cm-1": {"0 to 50": 35, "50 to 100": 47, "100 to 150": 7, "150 to 200": 4, "200 to 250": 1, "250 to 300": 2, "over 300": 4}, "percent_of_heat_by_branch": {"1": 23, "2": 27, "3": 32, "4": 3, "5": 1, "6": 2, "7 to 27": 12}, "modes_that_carry_the_most_heat": [{"branch": 3, "at": "q = (1/11, 0, 0)", "equivalent_wavevectors": 6, "frequency_cm-1": 43, "speed_km_per_s": 6.1, "lifetime_ps": 7.6, "percent_of_heat": 7.1}, {"branch": 3, "at": "q = (1/11, 0, 1/9)", "equivalent_wavevectors": 12, "frequency_cm-1": 53, "speed_km_per_s": 5.5, "lifetime_ps": 4.0, "percent_of_heat": 5.4}, {"branch": 2, "at": "q = (1/11, 0, 1/9)", "equivalent_wavevectors": 12, "frequency_cm-1": 28, "speed_km_per_s": 2.9, "lifetime_ps": 11, "percent_of_heat": 4.1}, {"branch": 1, "at": "q = (1/11, 0, 1/9)", "equivalent_wavevectors": 12, "frequency_cm-1": 25, "speed_km_per_s": 3.2, "lifetime_ps": 7.8, "percent_of_heat": 3.6}, {"branch": 3, "at": "q = (0, 0, 1/9)", "equivalent_wavevectors": 2, "frequency_cm-1": 32, "speed_km_per_s": 4.6, "lifetime_ps": 16, "percent_of_heat": 3.2}, {"branch": 3, "at": "q = (1/11, 1/11, 0)", "equivalent_wavevectors": 6, "frequency_cm-1": 72, "speed_km_per_s": 5.3, "lifetime_ps": 3.7, "percent_of_heat": 2.0}, {"branch": 2, "at": "q = (1/11, 0, 0)", "equivalent_wavevectors": 6, "frequency_cm-1": 23, "speed_km_per_s": 3.3, "lifetime_ps": 6.7, "percent_of_heat": 1.9}, {"branch": 3, "at": "q = (1/11, 0, 2/9)", "equivalent_wavevectors": 12, "frequency_cm-1": 71, "speed_km_per_s": 4.0, "lifetime_ps": 3.0, "percent_of_heat": 1.7}], "heat_capacity_weighted_anharmonic_linewidth_percent_of_frequency": 5.2, "cubic_forces_at_classical_thermal_displacements_percent_of_harmonic": 27, "four_phonon_percent_of_heat_carrying_phonons_scattering": 9, "tunnelling_percent_of_conductivity": 18}, "structure": {"cell": {"a": 5.119, "c": 5.425}, "sites": [["Sr", "1a", 0, 0, 0], ["Mn", "1d", "1/3", "2/3", 0.5], ["Sb", "1f", "2/3", "1/3", 0.5], ["O", "6l", 0.0135, 0.3863, 0.2999]], "relaxed_in": "r²SCAN+U (U = 1.7 eV on Mn)", "starting_structure": "a calculated one from the Alexandria database"}, "ground_state": {"method": "r²SCAN+U", "program": "dft", "energy_above_hull_meV_per_atom": 128, "magnetic_order": "ferromagnetic"}, "notes_on_the_results": {"notes": ["In r²SCAN+U the crystal has no gap, or one of under 0.1 eV. Heat that electrons carry, which is most of a good metal's, is left out, and so is their scattering of phonons. In our test, InAs, InSb and black phosphorus, whose calculated gaps are under 0.1 eV, came within 13% of their measured conductivities. Cu, TiC and θ-TaN came within 15% of the lattice's part in published calculations that have that scattering, but W was 4 times as high. Al was about 2 to 3.5 times as high as published even without it. TiN, HfN, TaC and NbC, which were checked for their high values, were 4 to 9 times as high as published lattice parts.", "The conductivity would be 9% higher without four-phonon scattering, and unchanged in the relaxation-time approximation.", "Our own correction for the longest sound waves, which phono3py's mesh samples poorly, gives 9% of the conductivity.", "The grains' walls are taken to scatter every phonon. The conductivity in grains includes 0.29 W/(m K) of tunnelling, which was calculated again with the walls' scattering added to the modes' widths. The values by axis within one grain include tunnelling.", "Tunnelling isn't calculated again for the mean values without four-phonon scattering and with one isotope of each element, but is held at 0.29 W/(m K).", "By the fitted force constants, the lowest optical mode at Γ is 123 cm⁻¹, moving the atoms mostly perpendicular to c, with 75% of its kinetic energy on Sr and 13% on Sb; and the lowest mode of the waves that double the cell, at L, is 41 cm⁻¹, moving the atoms mostly perpendicular to c, with 42% of its kinetic energy on Sr, 25% on Sb and 24% on O. A mode can be low because its atoms are heavy, so these shares needn't show which atom is held most loosely.", "At 600 K its phonons are strongly damped. Heat then also shifts their frequencies, which is left out, and can change the value by a third or more.", "A separate calculation of its harmonic spectrum, by frozen waves, found no imaginary mode at its own wavevectors.", "The remaining notes are on the crystal's structure and ground state.", "The Mn ions lie on a symmetry axis and, by a rough count from the net moment, may have their d level partly filled. Uniform strains that split it led to no clearly lower state, but no run started from a Jahn–Teller distortion that alternates from ion to ion. So r²SCAN+U could have missed a gap that needs such a distortion, or an order of the orbitals or charges.", "The crystal comes out as a metal with its U, which suits insulators: a U favours moments, and an order of charges or orbitals that would open a gap can be missed."]}, "run_times": {"this_property": ["Drawing of randomly displaced supercells: 1 s on 4 vCPUs (AMD EPYC).", "r²SCAN+U single point, 162 runs (spin-polarised): from 16 s (27 atoms, 50 k-points) to 3.7 min (45 atoms, 50 k-points) on 16 vCPUs, summing to 2.2 h.", "phono3py and FourPhonon, phonon Boltzmann transport with three-phonon scattering and randomly sampled four-phonon processes, after a fit of force constants to given forces (9 atoms, 1,089 three-phonon q-points): 4.0 min on 16 vCPUs (Intel Xeon).", "Together these used 36 vCPU-hours."]}}